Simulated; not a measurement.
{"subject": "Diffusion of one Os adatom on bare TaC(100)", "series": ["Adatoms on bare TaC(100), in which the adatom changes", "Os adatoms on bare faces of compounds and semiconductors, in which the substrate changes"], "substrate": "The cell has Ta₃₆C₃₆ and one adatom, in 9.45 × 9.45 Å at 90°, and is 22.2 Å high. The slab was cut from the bulk crystal, with 4 atomic layers. The lowest 2 are held at the bulk's places. Its lattice constants are r²SCAN+rVV10's. The clean slab was relaxed in each semilocal method, also from one random shake, which found nothing lower by over 0.02 eV.", "method": {"r²SCAN+rVV10": "Plane-wave PAW in the DFT code, with a cutoff of 570 eV (the middle of a smooth one), 4 × 4 k-points shifted off Γ, Gaussian smearing of 0.15 eV extrapolated to zero, and a dipole correction. Sites and saddles were run without spin, unless a test of each found a lower magnetic state. Each site and saddle is converged to 0.03 eV/Å on DFT's own forces, and each saddle's DFT curvature along its path is negative or nearly zero, unless a doubt says otherwise. Forces had an SCF tolerance of 1e-6 eV an atom, which is looser than the default. Each energy had the default, and the program's search for lower electronic states.", "rev-vdW-DF2": "Converged in the same way in the same cell, with a cutoff of 420 eV. Its points began at r²SCAN+rVV10's, and it had no search of its own for other sites or paths.", "RPBE": "Converged in the same way in the same cell, with a cutoff of 420 eV. Its points began at r²SCAN+rVV10's, and it had no search of its own for other sites or paths.", "search": "The learned potential PET-MAD-S v1.6.0, corrected to this case's 15 r²SCAN+rVV10 points, proposed the structures. From 6 unlike places it found 2 sites and traced 3 paths between sites. Exchange with the surface's atoms isn't covered. Every energy here is DFT's, but which sites a saddle joins, and the stability of each point in other directions, rest on that corrected potential.", "left_out": "The energies have no zero-point or thermal part, and no spin–orbit coupling. The cell is neutral, and the surface has no defects but those named."}, "known_errors": ["Against 87 measured barriers on flat faces, mostly of metals, r²SCAN+rVV10's median error is 26% (0.08 eV), more often too high than too low, which misses our mark of 20%. Between cases that share an adatom or a substrate and differ by over 0.1 eV, it has the right order in 169 of 186 pairs, with a mean error of 47% of the mean difference. The measurements have errors too, and those of different laboratories sometimes differ severalfold. Only 9 of them aren't on metals (Ge(001), Si(001), TiO2(110), graphene), and there the median error is 31% (0.09 eV), or 26% in PBEsol.", "Against 26 measured adsorption energies of metal atoms, nearly all on metals, r²SCAN+rVV10's median error is 26% (0.53 eV; always guessing the measured median gives 15%), and it binds too strongly in 21. That misses our mark of 10%.", "A harder search from other starts, begun on another potential, was made for 19 random cases of this sort (4 slower ones, on the less symmetric faces above all, had not ended, and may do worse). It changed 1 of 18 barriers by over 0.03 eV (+0.12 eV), and 3 more had a value in only one of the searches. Rearranged structures are only met by chance, and it met one over 0.1 eV below the usual search's lowest in 4 of those cases. In one its lowest site was 0.1 eV (3%) lower.", "Thicker or wider slabs of this sort weren't tried with an adatom."], "meanings": "An adsorption energy is from the clean slab and the free atom, and is negative where the atom binds. A barrier for hopping is the highest saddle on the lowest route that was found from the adatom's lowest site to a copy of it, less that site's energy. A structure counts as rearranged, and not as a site, if an atom of the slab has left its place, or if the adatom lies over 2 Å below where it would touch the slab from above (by covalent radii).", "energies_eV": {"barrier for hopping, in the easiest direction": {"r²SCAN+rVV10": 0.367, "rev-vdW-DF2": 0.371, "RPBE": 0.409}, "adsorption energy": {"r²SCAN+rVV10": -5.331, "rev-vdW-DF2": -5.75, "RPBE": -4.745}}, "agreement_between_methods": ["The barrier for hopping spans 0.042 eV among these 3 methods, or 11% of their mean size.", "The adsorption energy spans 1.005 eV among these 3 methods, or 19% of their mean size.", "They agree on the sign of each energy that more than one of them gives."], "rates_per_second": {"about": "At 25, 100, 250 and 400 °C, for crossing one copy of that saddle from the site that its barrier counts from, by transition-state theory with no tunnelling or recrossing. Every method takes r²SCAN+rVV10's prefactors, which treat the adatom alone, on a held slab, as a quantum harmonic oscillator. The prefactors haven't been checked against measurements, and an error of 0.1 eV in a barrier changes a rate 49-fold at 25 °C and 5.6-fold at 400 °C.", "hopping, in the easiest direction": {"prefactor": "5.8e11, 5.7e11, 5.7e11, 5.7e11 (from vibrations of 1.0, 1.6 and 6.5 THz at the site, and 3.4 and 5.6 THz across the saddle)", "r²SCAN+rVV10": "3.6e5, 6.4e6, 1.7e8, 1.0e9", "rev-vdW-DF2": "3.1e5, 5.6e6, 1.5e8, 9.6e8", "RPBE": "7.0e4, 1.7e6, 6.6e7, 5.0e8", "fastest_over_slowest": "5.1, 3.7, 2.5, 2.1"}}, "routes_in_r²SCAN+rVV10": {"barrier for hopping, in the easiest direction": "Routes of this height span the whole plane. On the corrected potential one of them has 4 moves, of 1.3, 1.3, 0.4 and 0.5 Å, and advances by (-3.2, 0.0) Å."}, "sites_and_saddles_in_r²SCAN+rVV10": {"lowest site": {"nearest_neighbours_A": "1 C at 1.86, 1 Ta at 2.60, 1 Ta at 2.87, 1 Ta at 2.90", "height_over_the_clean_slab's_outermost_atom_A": 1.66, "most_displaced_atom_of_the_slab": "C, by 0.17 Å", "adatom's_Bader_charge_e": -0.56, "adatom's_Hirshfeld_moment_muB": 0.0, "change_in_the_work_function_eV": -0.03, "atoms_around_the_adatom_A": "Os 0.00 0.00 0.00; C -0.25 -0.22 -1.83; Ta 1.37 1.40 -1.71; Ta 1.36 -1.82 -1.75; Ta -1.84 1.39 -1.75; Ta -1.86 -1.84 -1.80; C 2.95 -0.21 -1.70; C -0.23 2.97 -1.69; C -0.23 -3.36 -1.66; C -3.38 -0.21 -1.66; Ta -0.22 -0.20 -3.88"}, "saddle of the hop": {"energy_over_the_lowest_site_eV": 0.367, "nearest_neighbours_A": "1 C at 2.00, 1 C at 2.40, 2 Ta at 2.45", "height_over_the_clean_slab's_outermost_atom_A": 1.6, "most_displaced_atom_of_the_slab": "Ta, by 0.15 Å", "adatom's_Bader_charge_e": -0.3, "adatom's_Hirshfeld_moment_muB": 0.0, "change_in_the_work_function_eV": -0.03, "adatom's_rough_share_of_the_motion_along_the_path": 0.74, "atoms_around_the_adatom_A": "Os 0.00 0.00 0.00; C -1.31 0.00 -1.52; C 1.87 0.00 -1.51; Ta 0.31 -1.71 -1.72; Ta 0.31 1.71 -1.72; Ta -2.90 -1.60 -1.76; Ta -2.90 1.60 -1.76; C -1.28 -3.17 -1.61; C -1.28 3.17 -1.61; Ta -1.25 0.00 -3.82; C 1.88 -3.17 -1.62; C 1.88 3.18 -1.62; C 0.30 -1.59 -3.86; C 0.30 1.59 -3.86; Ta 3.46 -1.57 -1.77; Ta 3.46 1.57 -1.77"}, "other site 1": {"energy_over_the_lowest_site_eV": 0.335, "nearest_neighbours_A": "2 C at 2.11, 2 Ta at 2.44", "height_over_the_clean_slab's_outermost_atom_A": 1.56, "most_displaced_atom_of_the_slab": "Ta, by 0.17 Å", "adatom's_Bader_charge_e": -0.22, "adatom's_Hirshfeld_moment_muB": 0.0, "change_in_the_work_function_eV": -0.07, "atoms_around_the_adatom_A": "Os 0.00 0.00 0.00; C 1.58 0.00 -1.40; C -1.58 0.00 -1.40; Ta 0.00 1.74 -1.70; Ta 0.00 -1.74 -1.70; C 1.58 3.18 -1.59; C 1.58 -3.18 -1.59; C -1.58 3.18 -1.59; C -1.58 -3.18 -1.59; Ta 3.18 1.58 -1.73; Ta 3.18 -1.58 -1.73; Ta -3.18 1.58 -1.73; Ta -3.18 -1.58 -1.73; Ta 1.54 0.00 -3.82; Ta -1.54 0.00 -3.82; C 0.00 -1.60 -3.82; C 0.00 1.60 -3.82"}}, "clean_surface": {"work_function_eV": {"r²SCAN+rVV10": 3.59, "rev-vdW-DF2": 3.88, "RPBE": 3.41}, "top_layer's_d_band_centre_from_the_Fermi_level_eV": {"r²SCAN+rVV10": {"Ta": 0.7}}}, "free_atom": {"moment_muB": {"r²SCAN+rVV10": 4.0, "rev-vdW-DF2": 4.0, "RPBE": 4.0}}, "run_times": ["r²SCAN+rVV10 relaxation of a clean slab (72 atoms): 499 s on 16 vCPUs (AMD EPYC).", "search for sites and paths on the learned potential PET-MAD-S v1.6.0 (73 atoms): 47 s on 8 vCPUs (Intel Xeon).", "r²SCAN+rVV10 single points that steer the search in the DFT code, 3 runs (73 atoms): 11 to 46 s each on one H100.", "search for sites and paths on the learned potential PET-MAD-S v1.6.0, corrected to the DFT points so far, 3 runs (73 atoms): 115 to 148 s each on 8 vCPUs (AMD EPYC).", "r²SCAN+rVV10 points that settle a minimum, and its search for lower states, in the DFT code, 2 runs (73 atoms): 58 to 70 s each on one H100.", "r²SCAN+rVV10 points that settle a saddle, and its search for lower states, in the DFT code (73 atoms): 114 s on one H100.", "r²SCAN+rVV10 single point of a clean slab, with the search for lower states, in the DFT code (72 atoms): 703 s on 16 vCPUs (AMD EPYC).", "r²SCAN+rVV10 states of a free atom in the DFT code (1 atoms): 363 s on 8 vCPUs (AMD EPYC).", "r²SCAN+rVV10 single points for the adatom's vibrations in the DFT code, 2 runs (73 atoms): 36 to 38 s each on one H100.", "rev-vdW-DF2 relaxation of a clean slab, 2 runs (72 atoms): 44 to 298 s each on 16 vCPUs (AMD EPYC).", "rev-vdW-DF2 single point of a clean slab, with the search for lower states, in the DFT code (72 atoms): 289 s on 16 vCPUs (AMD EPYC).", "rev-vdW-DF2 states of a free atom in the DFT code (1 atoms): 43 s on 8 vCPUs (AMD EPYC).", "rev-vdW-DF2 points that settle a minimum, and its search for lower states, in the DFT code (73 atoms): 46 s on one H100.", "rev-vdW-DF2 points that settle a saddle, and its search for lower states, in the DFT code (73 atoms): 45 s on one H100.", "RPBE relaxation of a clean slab, 2 runs (72 atoms): 25 to 300 s each on 16 vCPUs (AMD EPYC).", "RPBE single point of a clean slab, with the search for lower states, in the DFT code (72 atoms): 260 s on 16 vCPUs (AMD EPYC).", "RPBE states of a free atom in the DFT code (1 atoms): 55 s on 8 vCPUs (AMD EPYC).", "RPBE points that settle a minimum, and its search for lower states, in the DFT code (73 atoms): 39 s on one H100.", "RPBE points that settle a saddle, and its search for lower states, in the DFT code (73 atoms): 48 s on one H100."]}